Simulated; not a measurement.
{"title": "The residual resistivity of NiAl (CsCl type) with Ni on sites of Al, 11.8 for each 100 of all its sites, which is 24% of its Al sites", "composition, at.%": {"Ni": 61.8, "Al": 38.2}, "the perfect crystal": "NiAl (CsCl type), Pm-3m (221)", "series": ["The residual resistivity of NiAl (CsCl type) with Ni on sites of Al", "The residual resistivity of NiAl (CsCl type) with defects, about 12 for each 100 of all the crystal's sites", "The residual resistivity of aluminides with the other element on sites of Al, about 12 for each 100 of all the crystal's sites"], "method": "The Kubo–Greenwood formula, summed by our own script on the levels and velocities of plane-wave PAW DFT in VASP 6.6.1, in r²SCAN, PBEsol and LDA, all on structures that PBEsol relaxed at 400 eV on 2×2×2 k-points. Each method has one self-consistent run on each cell, on 8 other inequivalent k-points, at 400 eV, with a Gaussian smearing of 0.1 eV and the PBE PAW datasets Al and Ni. These cells have no spin, since PBEsol, begun with parallel moments, had kept none over 0.15 μB by the end of its relaxation, though its iterations can lose weak ones. A periodic cell conducts perfectly by itself, so each one's conductivity, as a mean over directions, was summed with an added scattering rate η of 0.1 to 0.5 eV (a Lorentzian's half width), and fitted to 1/(ρ + aη) + cη. The result is the cells' mean ρ, and the extrapolation is our own. The atoms are at rest, so it leaves out phonons, as well as grain boundaries, surfaces, spin–orbit coupling and localisation beyond the cell.", "structures found by": "Three supercells of different shapes each had 106 Ni and 106 Al sites. In each, 25 random Al atoms were replaced by Ni. Each cell was shaken and relaxed on the learned potential PET-MAD, and PBEsol then relaxed its atoms and its cell. The disorder is frozen in, and wasn't annealed. We didn't calculate whether the crystal would hold so much, or would hold it in this form, so a real film may instead have other defects, clusters or a second phase.", "our tests": "We compared about 680 of our results with about 3 defects for each 100 sites, in PBEsol, with the dilute limit by another method and program, which they needn't match exactly. In hosts with ample carriers, about 530 defects with no spin gave a median of 0.99 times that limit, with four fifths between 0.78 and 1.22 times, and all between 0.3 and 2.5. Another 70 weak scatterers, whose limit is under 5 µΩ·cm, gave 0.8 to 2.3 times, and 34 that were run with spin 0.2 to 1.9. In semimetals and other hosts with few carriers, 46 gave 0.1 to 3.3 times. That leaves out the cases that we call unresolved and ten whose guests lay in another place, and no larger amount was compared. The functionals share these errors, so their spread is no bound on them.", "lab check": "This method narrowly passed its lab check on crystals. r²SCAN (or PBEsol, for three with moments) was off by a factor of 1.32 on average, where our limit for passing is 1.35, against the measured residual resistivities of 21 crystals with 2 to 26% of vacancies or solutes. It gave 0.6 to 1.3 times the measured value, but 3.5 times for one nitride whose perfect crystal is unstable. It put in the right order all ten pairs that differ only in amount, and whose measured values differ by over 20%. None had interstitials or exchanged atoms, and none was of NiAl, TiN, Ru, Mo, Rh or Ir.", "doubts": ["Some of these results are doubtful; see the notes after them."], "results": {"r²SCAN": {"the residual resistivity, in µΩ·cm": 36.3, "the same from each cell alone, µΩ·cm": [29.6, 44.8, 34.7], "the same from η of 0.2 to 0.6 eV, µΩ·cm": 38.5, "the same for the perfect crystal, which should give zero, µΩ·cm": 0.3, "states at the Fermi level, per eV and atom": 0.6, "the perfect crystal's states there": 0.38}, "PBEsol": {"the residual resistivity, in µΩ·cm": 34.9, "the same from each cell alone, µΩ·cm": [28.6, 42.6, 33.5], "the same from η of 0.2 to 0.6 eV, µΩ·cm": 37.1, "the same for the perfect crystal, which should give zero, µΩ·cm": 0.3, "states at the Fermi level, per eV and atom": 0.61, "the perfect crystal's states there": 0.39}, "LDA": {"the residual resistivity, in µΩ·cm": 34.2, "the same from each cell alone, µΩ·cm": [28.0, 41.6, 32.9], "the same from η of 0.2 to 0.6 eV, µΩ·cm": 36.3, "the same for the perfect crystal, which should give zero, µΩ·cm": 0.3, "states at the Fermi level, per eV and atom": 0.6, "the perfect crystal's states there": 0.39}}, "the methods' range, as % of their mean": 6, "the resistivity over the number of defects for each 100 of all the sites, µΩ·cm": {"r²SCAN": 3.1, "PBEsol": 3.0, "LDA": 2.9}, "the relaxed cells, in PBEsol": {"density, g/cm³": 6.82, "the perfect crystal's density, g/cm³": 6.1, "swelling over the perfect crystal with as many sites, % by volume (unsure by 0.5 points or more)": -2.8, "the largest principal strain of any cell against the perfect crystal, at equal volumes, % (unsure by up to 2 points)": 7.4, "rms move of the atoms from their sites, Å": 0.09, "shortest and typical distance from an atom of the first element to the nearest of the second, Å": {"Al–Al": [2.66, 2.75], "Al–Ni": [2.36, 2.41], "Ni–Ni": [2.38, 2.46]}}, "the first cell": {"vectors, Å": [[0.001, -11.621, 5.578], [2.797, -5.82, -11.175], [13.951, 2.904, 2.789]], "atoms, Å": [["Al", 4.1, -10.18, -6.93], ["Al", 4.2, -16.0, -4.19], ["Al", 4.13, -13.04, -4.11], ["Al", 4.19, -10.22, -1.5], ["Al", 4.18, -10.13, 1.37], ["Al", 4.26, -10.21, 4.19], ["Al", 4.18, -7.27, -4.31], ["Al", 4.19, -7.18, -1.44], ["Al", 4.19, -7.24, 1.38], ["Al", 4.18, -7.25, 4.19], ["Al", 4.11, -4.43, -6.91], ["Al", 4.16, -4.37, 1.34], ["Al", 7.03, -10.21, -6.99], ["Al", 4.26, -13.1, 1.33], ["Al", 4.24, -1.48, 1.33], ["Al", 6.97, -15.97, -4.15], ["Al", 7.07, -13.09, -4.18], ["Al", 6.88, -13.08, -1.31], ["Al", 6.91, -10.15, -4.2], ["Al", 7.05, -10.17, -1.4], ["Al", 6.97, -10.2, 1.45], ["Al", 6.87, -7.28, -6.88], ["Al", 6.97, -7.27, -1.51], ["Al", 6.97, -7.26, 1.36], ["Al", 6.97, -7.28, 4.25], ["Al", 7.0, -4.36, -6.92], ["Al", 6.91, -4.36, -1.53], ["Al", 6.97, -4.27, 1.47], ["Al", 6.88, -1.38, -1.38], ["Al", 9.76, -7.32, -7.05], ["Al", 6.99, 1.44, 1.37], ["Al", 9.77, -13.05, -1.38], ["Al", 9.86, -10.22, -4.21], ["Al", 9.76, -10.22, 1.31], ["Al", 9.67, -10.2, 4.17], ["Al", 9.7, -7.27, -4.21], ["Al", 9.75, -7.3, -1.43], ["Al", 9.76, -7.24, 1.38], ["Al", 9.77, -7.26, 4.17], ["Al", 12.47, -13.02, -4.19], ["Al", 9.78, -4.39, -6.97], ["Al", 9.7, -4.29, -4.19], ["Al", 9.75, -4.35, -1.44], ["Al", 9.76, -4.36, 1.38], ["Al", 9.7, -4.34, 4.26], ["Al", 9.78, -1.46, -1.47], ["Al", 9.79, -1.49, 1.36], ["Al", 12.7, -7.26, -6.97], ["Al", 9.86, 1.45, 1.41], ["Al", 12.57, -13.09, -1.39], ["Al", 12.55, -10.18, -1.48], ["Al", 12.56, -10.15, 1.38], ["Al", 12.53, -10.15, 4.24], ["Al", 12.66, -7.33, -4.19], ["Al", 12.58, -7.3, -1.44], ["Al", 12.56, -7.28, 1.37], ["Al", 12.55, -7.27, 4.16], ["Al", 12.56, -7.24, 6.97], ["Al", 12.6, -4.39, -6.99], ["Al", 12.6, -4.37, -4.19], ["Al", 12.65, -4.38, -1.45], ["Al", 12.57, -4.33, 1.35], ["Al", 12.56, -4.34, 4.24], ["Al", 12.58, -1.46, -4.19], ["Al", 12.66, -1.43, -1.32], ["Al", 15.36, -4.42, -7.08], ["Al", 15.35, -13.0, -1.31], ["Al", 15.43, -10.24, 1.32], ["Al", 1.41, -13.12, 1.41], ["Al", 15.43, -7.31, -1.49], ["Al", 1.4, -10.18, -1.41], ["Al", 1.41, -10.18, 1.38], ["Al", 1.43, -10.16, 4.2], ["Al", 15.45, -4.31, -4.08], ["Al", 1.41, -7.28, -1.49], ["Al", 1.4, -7.26, 1.37], ["Al", 4.12, -13.11, -6.99], ["Al", 1.4, -4.35, -1.52], ["Al", 1.28, -4.34, 1.39], ["Al", 1.41, -1.42, -1.36], ["Al", 4.19, -7.29, -9.72], ["Ni", 16.75, -8.75, -5.58], ["Ni", 16.74, -14.5, -2.79], ["Ni", 2.81, -14.56, -5.57], ["Ni", 2.89, -14.58, -2.77], ["Ni", 4.2, -13.07, -1.37], ["Ni", 2.78, -11.72, -5.61], ["Ni", 4.16, -10.24, -4.21], ["Ni", 2.75, -11.62, -2.78], ["Ni", 2.79, -11.62, -0.01], ["Ni", 2.83, -11.63, 2.78], ["Ni", 2.77, -8.67, -8.34], ["Ni", 4.17, -7.21, -6.91], ["Ni", 2.79, -8.74, -5.58], ["Ni", 2.82, -8.72, -2.83], ["Ni", 2.81, -8.69, -0.06], ["Ni", 2.8, -8.72, 2.8], ["Ni", 2.77, -5.83, -8.41], ["Ni", 2.73, -5.71, -5.47], ["Ni", 4.17, -4.32, -4.13], ["Ni", 2.78, -5.84, -2.86], ["Ni", 4.18, -4.38, -1.48], ["Ni", 2.74, -5.79, -0.03], ["Ni", 2.75, -5.78, 2.79], ["Ni", 2.78, -2.91, -5.55], ["Ni", 2.84, -2.82, -2.76], ["Ni", 4.22, -1.44, -1.35], ["Ni", 2.77, -2.94, -0.02], ["Ni", 2.81, 0.01, 0.03], ["Ni", 5.59, -14.5, -5.57], ["Ni", 5.57, -14.54, -2.77], ["Ni", 5.58, -11.68, -5.58], ["Ni", 5.63, -11.65, -2.8], ["Ni", 5.57, -11.52, -0.01], ["Ni", 5.54, -11.62, 2.74], ["Ni", 7.0, -10.21, 4.17], ["Ni", 5.56, -8.75, -8.36], ["Ni", 5.54, -8.81, -5.61], ["Ni", 6.96, -7.3, -4.23], ["Ni", 5.54, -8.72, -2.82], ["Ni", 5.58, -8.72, -0.06], ["Ni", 5.58, -8.68, 2.8], ["Ni", 5.59, -8.75, 5.59], ["Ni", 9.77, -13.08, -4.19], ["Ni", 5.59, -5.83, -8.36], ["Ni", 5.61, -5.73, -5.52], ["Ni", 6.97, -4.29, -4.17], ["Ni", 5.56, -5.85, -2.89], ["Ni", 5.61, -5.78, -0.01], ["Ni", 5.6, -5.83, 2.78], ["Ni", 9.79, -10.14, -6.99], ["Ni", 5.55, -2.99, -5.6], ["Ni", 6.92, -13.1, 1.36], ["Ni", 5.55, -2.87, -2.78], ["Ni", 5.58, -2.99, -0.04], ["Ni", 6.95, -1.49, 1.39], ["Ni", 5.49, -2.88, 2.81], ["Ni", 5.59, 0.06, 0.06], ["Ni", 8.39, -14.54, -2.75], ["Ni", 8.39, -11.61, -5.58], ["Ni", 8.37, -11.62, -2.8], ["Ni", 9.76, -10.18, -1.39], ["Ni", 8.34, -11.66, 0.02], ["Ni", 8.36, -11.68, 2.74], ["Ni", 8.38, -8.76, -5.59], ["Ni", 8.39, -8.77, -2.84], ["Ni", 8.36, -8.69, 0.0], ["Ni", 8.36, -8.7, 2.76], ["Ni", 8.39, -8.73, 5.6], ["Ni", 8.35, -5.84, -8.36], ["Ni", 8.37, -5.83, -5.58], ["Ni", 8.37, -5.81, -2.84], ["Ni", 8.33, -5.78, -0.04], ["Ni", 8.35, -5.82, 2.79], ["Ni", 8.38, -2.87, -5.59], ["Ni", 9.78, -1.46, -4.19], ["Ni", 8.33, -2.83, -2.79], ["Ni", 8.34, -2.91, -0.06], ["Ni", 8.44, -2.87, 2.8], ["Ni", 8.39, -0.04, 0.03], ["Ni", 11.16, -14.57, -2.79], ["Ni", 11.15, -11.66, -5.63], ["Ni", 12.55, -10.19, -4.2], ["Ni", 11.14, -11.65, -2.76], ["Ni", 11.2, -11.63, -0.01], ["Ni", 11.19, -11.6, 2.79], ["Ni", 11.17, -8.63, -5.58], ["Ni", 11.15, -8.69, -2.83], ["Ni", 11.16, -8.71, -0.03], ["Ni", 11.13, -8.75, 2.77], ["Ni", 11.13, -8.66, 5.58], ["Ni", 11.19, -5.84, -8.39], ["Ni", 11.18, -5.85, -5.57], ["Ni", 11.16, -5.83, -2.84], ["Ni", 11.17, -5.81, -0.05], ["Ni", 11.17, -5.77, 2.79], ["Ni", 11.15, -5.83, 5.58], ["Ni", 15.35, -10.22, -4.19], ["Ni", 11.18, -2.94, -5.58], ["Ni", 11.22, -2.92, -2.8], ["Ni", 11.17, -2.94, -0.07], ["Ni", 12.58, -1.5, 1.35], ["Ni", 11.19, -2.94, 2.79], ["Ni", 12.58, -1.46, 4.21], ["Ni", 11.15, -0.03, -0.02], ["Ni", 12.52, 1.49, 1.41], ["Ni", 11.21, -0.07, 2.74], ["Ni", 13.97, -14.45, -2.78], ["Ni", 13.96, -11.66, -2.81], ["Ni", 15.37, -10.23, -1.4], ["Ni", 13.91, -11.59, 0.0], ["Ni", 13.95, -11.58, 2.77], ["Ni", 13.99, -8.77, -5.57], ["Ni", 15.38, -7.32, -4.21], ["Ni", 14.0, -8.79, -2.8], ["Ni", 13.98, -8.73, -0.03], ["Ni", 13.98, -8.76, 2.78], ["Ni", 13.96, -8.7, 5.59], ["Ni", 14.05, -5.76, -5.54], ["Ni", 13.99, -5.85, -2.82], ["Ni", 15.36, -4.38, -1.43], ["Ni", 13.98, -5.87, -0.05], ["Ni", 13.95, -5.8, 2.76], ["Ni", 13.97, -5.86, 5.55], ["Ni", 14.01, -2.96, -5.59], ["Ni", 15.36, -1.43, -4.18], ["Ni", 13.98, -2.85, -2.77], ["Ni", 1.39, -4.27, -4.13], ["Ni", 13.99, -2.96, -0.04], ["Ni", 13.95, -2.93, 2.75], ["Ni", 13.92, 0.1, 0.07], ["Ni", 13.95, -0.02, 2.72]]}, "notes_on_the_results": {"doubts": ["A cell changed its shape by 7%, which a film's surroundings might not allow. So it may no longer have the named structure."]}, "run_times": ["relaxations with the learned potential PET-MAD, and not DFT, 4 runs (212 atoms): 32 to 50 s each on 4 vCPUs (AMD EPYC).", "PBEsol test for moments, in VASP, 4 runs (212 atoms): 1,815 to 3,865 s each on 32 vCPUs (AMD EPYC).", "PBEsol relaxation, in VASP, 4 runs (212 atoms): 535 to 4,646 s each on 32 vCPUs (AMD EPYC, Intel Xeon).", "r²SCAN single point with optical matrix elements, in VASP, 6 runs (212 atoms): 2,941 to 4,125 s each on 32 vCPUs (AMD EPYC, Intel Xeon).", "PBEsol single point with optical matrix elements, in VASP, 6 runs (212 atoms): 1,692 to 3,992 s each on 32 vCPUs (AMD EPYC).", "LDA single point with optical matrix elements, in VASP, 6 runs (212 atoms): 1,559 to 3,003 s each on 32 vCPUs (AMD EPYC, Intel Xeon)."]}